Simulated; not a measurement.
{"formula": "La5CoRh", "space_group": "P2_1/m", "property": "electric field gradients and quadrupole couplings", "method": {"name": "r²SCAN", "program": "dft", "known_error": "In our tests on 74 crystals, none a known magnet or with a U, 83 quadrupole couplings lay typically 10% from the measured ones, but small ones can be far off, and in four salts with nearly degenerate d orbitals Fe's Mössbauer splittings were mostly 1.6 to 3 times too large."}, "notes": ["The gradients are for atoms at rest. Vzz is the tensor's principal value of largest size. A coupling is the size of eQVzz/h, for the isotope's tabulated quadrupole moment Q (Stone, IAEA, INDC(NDS)-0833, 2021). A site's number counts its element's sites in the structure's order.", "The gradients are those of the magnetic state, whose order, uneven filling of the orbitals or slight distortion can give a site a gradient or an asymmetry that the structure's symmetry forbids. Where it makes a site's atoms differ, the largest is given. An NQR line leaves out the hyperfine field of that order, which would split it.", "The remaining notes are on the crystal's structure and ground state.", "r²SCAN puts the magnetic metals Cr, Fe and Co too low in energy beside many of their compounds, so one that has been made can seem unstable, most of all where that element is among its competing phases."], "caution": "Some of these results are doubtful; see the notes after them.", "values": {"sites": {"La1": {"Vzz_1e21_V_per_m2": -5.22, "asymmetry": 0.92, "isotope": "139La", "quadrupole_coupling_size_MHz": 26.0, "highest_NQR_line_MHz": 5.07}, "La2": {"Vzz_1e21_V_per_m2": 5.68, "asymmetry": 0.76, "isotope": "139La", "quadrupole_coupling_size_MHz": 28.3, "highest_NQR_line_MHz": 5.68}, "La3": {"Vzz_1e21_V_per_m2": 3.03, "asymmetry": 0.17, "isotope": "139La", "quadrupole_coupling_size_MHz": 15.1, "highest_NQR_line_MHz": 3.22}, "La4": {"Vzz_1e21_V_per_m2": 5.91, "asymmetry": 0.62, "isotope": "139La", "quadrupole_coupling_size_MHz": 29.4, "highest_NQR_line_MHz": 6.05}, "La5": {"Vzz_1e21_V_per_m2": 4.58, "asymmetry": 0.92, "isotope": "139La", "quadrupole_coupling_size_MHz": 22.8, "highest_NQR_line_MHz": 4.44}, "Co": {"Vzz_1e21_V_per_m2": -7.93, "asymmetry": 0.28, "Vzz_axis": "at 90° to its shortest bond (to La)", "isotope": "59Co", "quadrupole_coupling_size_MHz": 80.6, "highest_NQR_line_MHz": 17.1}, "Rh": {"Vzz_1e21_V_per_m2": -15.7, "asymmetry": 0.13}}}, "structure": {"cell": {"a": 7.493, "b": 3.965, "c": 14.995, "beta": 93.25}, "sites": [["La", "2e", 0.0784, 0.25, 0.211], ["La", "2e", 0.1214, 0.25, 0.6039], ["La", "2e", 0.4199, 0.25, 0.7984], ["La", "2e", 0.6353, 0.25, 0.5901], ["La", "2e", 0.7858, 0.25, 0.0131], ["Co", "2e", 0.0784, 0.25, 0.8745], ["Rh", "2e", 0.619, 0.25, 0.3736]], "relaxed_in": "r²SCAN", "starting_structure": "a calculated one from the Alexandria database"}, "ground_state": {"method": "r²SCAN", "program": "dft", "energy_above_hull_meV_per_atom": 62, "magnetic_order": "ferromagnetic", "kind_of_order_is_decided_in_this_method": false}, "notes_on_the_results": {"notes": ["By Löwdin's projections, Co's d orbitals hold 7.98 electrons, and dxy + dx²−y² − (dxz + dyz)/2 − dz² is +0.03, with z along the axis of Vzz. These counts move charge from anions to cations, so they compare only between sites with like neighbours, and to about 0.03 electron. A positive imbalance makes Vzz more positive, but uneven p orbitals, which aren't counted, often outweigh it.", "At La1, La2, La3, La4, La5 and Rh, a coarser mesh of k-points may change the gradient by up to a quarter, or by 0.04 × 10²¹ V/m² where it is small.", "Where the asymmetry is near 1, Vzz's sign and axis say little.", "The remaining notes are on the crystal's structure and ground state.", "The magnetic order is undecided, since a rougher run with opposed spins, which are slight within the atomic spheres, ended near or below parallel spins and wasn't followed up. DFT often gives a metal weak moments that the real one lacks, so this one's may not be real."]}, "run_times": {"this_property": ["r²SCAN single point with electric field gradients, 2 runs (14 atoms, spin-polarised): 2.3 min (216 k-points) and 4.0 min (462 k-points) on 16 vCPUs (AMD EPYC).", "r²SCAN single point (14 atoms, 216 k-points, spin-polarised): 3.2 min on 16 vCPUs (AMD EPYC).", "Together these used 2.5 vCPU-hours."]}}